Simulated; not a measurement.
{"formula": "Ca2Sb2O2Se3", "space_group": "C2/m", "property": "band gap under pressure", "method": {"name": "r²SCAN, from cells of slightly less and more volume with the shape and atoms relaxed, at 0 K", "program": "dft", "known_error": "In our tests of r²SCAN on nine mostly stiff crystals without moments, the gap's dE/d ln V was on average 1.0 eV from the measured one and its dE/dP 7 meV per GPa, though a soft crystal's error per GPa can be many times that."}, "notes": ["The slopes leave out spin–orbit coupling, which can change them."], "caution": "Some of these results are doubtful; see the notes after them.", "structure": {"cell": {"a": 12.988, "b": 3.924, "c": 9.194, "beta": 122.1}, "sites": [["Ca", "4i", 0.1129, 0, 0.4014], ["Sb", "4i", 0.305, 0, 0.8567], ["O", "4i", 0.3133, 0, 0.648], ["Se", "2a", 0, 0, 0], ["Se", "4i", 0.3758, 0, 0.3034]], "relaxed_in": "r²SCAN", "starting_structure": "a calculated one, made by putting other elements into a structure from the Materials Project or the Crystallography Open Database and relaxing it with the learned potential PET-OMat"}, "values": {"gap_slope_with_pressure_meV_per_GPa": -96.8, "gap_slope_with_log_volume_eV": 4.07, "least_direct_gap_slope_with_log_volume_eV": 1.27, "hydrostatic_bulk_modulus_GPa": 42.0}, "ground_state": {"method": "r²SCAN", "program": "dft", "energy_above_hull_meV_per_atom": 4, "band_gap_eV": 0.44, "band_gap_with_spin_orbit_eV": 0.41, "magnetic_order": "none"}, "notes_on_the_results": {"notes": ["With 2% less and more volume (steps of 0.02 in ln V), and the shape and atoms relaxed, the pressure changes by +0.90 and −0.78 GPa, which is a bulk modulus of 42.0 GPa. Each 1% of volume changes a by 0.55%, b by 0.23% and c by 0.39%, and the angles too.", "The r²SCAN gap changes by −80 meV when squeezed and by +83 meV when stretched, so dE/d ln V is 4.07 eV and dE/dP is −96.8 meV per GPa.", "The least direct gap changes by −25 meV when squeezed and by +26 meV when stretched, so its dE/d ln V is 1.27 eV and its dE/dP is −30.2 meV per GPa.", "In this method a strain lowers the structure's energy, so it is mechanically unstable, and these results are for it with its symmetry kept.", "The remaining notes are on the crystal's structure and ground state.", "In r²SCAN, a gap as narrow as this crystal's is often half the real one, or less."]}, "run_times": {"this_property": ["r²SCAN relaxation in a fixed cell, 7 runs (9 atoms, 200 k-points): from 7 s (1 step) to 17 s (5 steps) on 16 vCPUs (AMD EPYC), summing to 96 s.", "r²SCAN single point with band energies, 3 runs (9 atoms, 120 k-points, bands at 63 k-points): 16 to 17 s each on 4 vCPUs (AMD EPYC), summing to 50 s.", "Together these used 29 vCPU-minutes."]}}